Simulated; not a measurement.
{"formula": "Sc5CoGa2", "space_group": "Pbam", "property": "electric field gradients and quadrupole couplings", "method": {"name": "r²SCAN", "program": "dft", "known_error": "In our tests on 74 crystals, none a known magnet or with a U, 83 quadrupole couplings lay typically 10% from the measured ones, but small ones can be far off, and in four salts with nearly degenerate d orbitals Fe's Mössbauer splittings were mostly 1.6 to 3 times too large."}, "notes": ["The gradients are for atoms at rest. Vzz is the tensor's principal value of largest size. A coupling is the size of eQVzz/h, for the isotope's tabulated quadrupole moment Q (Stone, IAEA, INDC(NDS)-0833, 2021). A site's number counts its element's sites in the structure's order.", "The gradients are those of the magnetic state, whose order, uneven filling of the orbitals or slight distortion can give a site a gradient or an asymmetry that the structure's symmetry forbids. Where it makes a site's atoms differ, the largest is given. An NQR line leaves out the hyperfine field of that order, which would split it.", "The remaining notes are on the crystal's structure and ground state.", "r²SCAN puts the magnetic metals Cr, Fe and Co too low in energy beside many of their compounds, so one that has been made can seem unstable, most of all where that element is among its competing phases.", "r²SCAN can give a metal moments that are too large, or that the real one lacks, and can choose the wrong order."], "caution": "Some of these results are doubtful; see the notes after them.", "structure": {"cell": {"a": 6.08, "b": 11.428, "c": 4.486}, "sites": [["Sc", "2a", 0, 0, 0], ["Sc", "4g", 0.1218, 0.2814, 0], ["Sc", "4h", 0.1727, 0.5955, 0.5], ["Co", "2c", 0, 0.5, 0], ["Ga", "4h", 0.1302, 0.8498, 0.5]], "relaxed_in": "r²SCAN", "starting_structure": "a calculated one from the Alexandria database"}, "values": {"sites": {"Sc1": {"Vzz_1e21_V_per_m2": -1.43, "asymmetry": 0.08, "isotope": "45Sc", "quadrupole_coupling_size_MHz": 7.6, "highest_NQR_line_MHz": 1.63}, "Sc2": {"Vzz_1e21_V_per_m2": -0.98, "asymmetry": 0.01, "isotope": "45Sc", "quadrupole_coupling_size_MHz": 5.19, "highest_NQR_line_MHz": 1.11}, "Sc3": {"Vzz_1e21_V_per_m2": 1.69, "asymmetry": 0.59, "isotope": "45Sc", "quadrupole_coupling_size_MHz": 8.98, "highest_NQR_line_MHz": 1.85}, "Co": {"Vzz_1e21_V_per_m2": 3.13, "asymmetry": 0.87, "isotope": "59Co", "quadrupole_coupling_size_MHz": 31.8, "highest_NQR_line_MHz": 6.26}, "Ga": {"Vzz_1e21_V_per_m2": 6.86, "asymmetry": 0.03, "Vzz_axis": "at 74° to its shortest bond (to Sc)", "isotope": "69Ga", "quadrupole_coupling_size_MHz": 28.4, "highest_NQR_line_MHz": 14.2}}}, "ground_state": {"method": "r²SCAN", "program": "dft", "energy_above_hull_meV_per_atom": 58, "magnetic_order": "antiferromagnetic", "kind_of_order_is_decided_in_this_method": false}, "notes_on_the_results": {"notes": ["Among the atoms of Ga, Vzz lies along 2 different directions.", "By Löwdin's projections, Ga's p orbital along the axis of Vzz holds 0.91 electrons, and the two across it 1.01 each on average. These counts move charge from anions to cations, so they compare only between sites with like neighbours, and to about 0.03 electron. In our tests an imbalance of under 0.2 electron followed the gradient poorly.", "At Sc1, Sc2, Sc3 and Co, a coarser mesh of k-points may change the gradient by up to a quarter, or by 0.04 × 10²¹ V/m² where it is small.", "Where the asymmetry is near 1, Vzz's sign and axis say little.", "The remaining notes are on the crystal's structure and ground state.", "The magnetic order is undecided, since the lowest states are too close to rank with confidence."]}, "run_times": {"this_property": ["r²SCAN single point with electric field gradients, 2 runs (16 atoms, spin-polarised): 1.8 min (288 k-points) and 3.2 min (616 k-points) on 16 vCPUs (AMD EPYC).", "r²SCAN single point (16 atoms, 288 k-points, spin-polarised): 1.9 min on 16 vCPUs (AMD EPYC).", "Together these used 1.8 vCPU-hours."]}}